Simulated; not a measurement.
{"formula": "V4CTe5", "space_group": "C2/m", "property": "electric field gradients and quadrupole couplings", "method": {"name": "r²SCAN+rVV10", "program": "dft", "known_error": "In our tests on 74 crystals, none a known magnet or with a U, 83 quadrupole couplings lay typically 10% from the measured ones, but small ones can be far off, and in four salts with nearly degenerate d orbitals Fe's Mössbauer splittings were mostly 1.6 to 3 times too large."}, "notes": ["The gradients are for atoms at rest. Vzz is the tensor's principal value of largest size. A coupling is the size of eQVzz/h, for the isotope's tabulated quadrupole moment Q (Stone, IAEA, INDC(NDS)-0833, 2021). A site's number counts its element's sites in the structure's order.", "Spin–orbit coupling is left out, which can move the gradients at and beside Te. In our tests it moved some heavy elements' by next to nothing, and Bi's in Bi₂Se₃ by over half.", "The gradients are those of the magnetic state, whose order, uneven filling of the orbitals or slight distortion can give a site a gradient or an asymmetry that the structure's symmetry forbids. Where it makes a site's atoms differ, the largest is given. An NQR line leaves out the hyperfine field of that order, which would split it.", "The remaining notes are on the crystal's structure and ground state.", "r²SCAN+rVV10 can give a metal moments that are too large, or that the real one lacks, and can choose the wrong order."], "caution": "Some of these results are doubtful; see the notes after them.", "values": {"sites": {"V1": {"Vzz_1e21_V_per_m2": 1.33, "asymmetry": 0.35, "Vzz_axis": "along b", "isotope": "51V", "quadrupole_coupling_size_MHz": 1.67, "highest_NQR_line_MHz": 0.353}, "V2": {"Vzz_1e21_V_per_m2": -0.33, "asymmetry": 0.77, "Vzz_axis": "at 66° to its shortest bond (to C)", "isotope": "51V", "quadrupole_coupling_size_MHz": 0.414, "highest_NQR_line_MHz": 0.083}, "C": {"Vzz_1e21_V_per_m2": -1.8, "asymmetry": 0.2}, "Te1": {"Vzz_1e21_V_per_m2": -17.5, "asymmetry": 0.02}, "Te2": {"Vzz_1e21_V_per_m2": -12.9, "asymmetry": 0.25}, "Te3": {"Vzz_1e21_V_per_m2": -12.8, "asymmetry": 0.57}}}, "structure": {"cell": {"a": 17.02, "b": 3.432, "c": 7.448, "beta": 102.99}, "sites": [["V", "4i", 0.1171, 0, 0.0607], ["V", "4i", 0.4992, 0, 0.1811], ["C", "2a", 0, 0, 0], ["Te", "2c", 0, 0, 0.5], ["Te", "4i", 0.3387, 0, 0.1681], ["Te", "4i", 0.342, 0, 0.6649]], "relaxed_in": "r²SCAN+rVV10", "starting_structure": "a calculated one from the Alexandria database"}, "ground_state": {"method": "r²SCAN+rVV10", "program": "dft", "energy_above_hull_meV_per_atom": 183, "magnetic_order": "antiferromagnetic"}, "notes_on_the_results": {"notes": ["At V2, a coarser mesh of k-points changes the gradient by 11%.", "By Löwdin's projections, V1's d orbitals hold 3.94 electrons, and dxy + dx²−y² − (dxz + dyz)/2 − dz² is −0.01, with z along the axis of Vzz; V2's d orbitals hold 3.87 electrons, and dxy + dx²−y² − (dxz + dyz)/2 − dz² is −0.02, with z along the axis of Vzz. These counts move charge from anions to cations, so they compare only between sites with like neighbours, and to about 0.03 electron. A positive imbalance makes Vzz more positive, but uneven p orbitals, which aren't counted, often outweigh it.", "At C, Te1, Te2 and Te3, a coarser mesh of k-points may change the gradient by up to a quarter, or by 0.04 × 10²¹ V/m² where it is small."]}, "run_times": {"this_property": ["r²SCAN+rVV10 single point with electric field gradients, 2 runs (20 atoms, spin-polarised): 3.5 min (225 k-points) and 6.4 min (576 k-points) on 16 vCPUs (AMD EPYC).", "r²SCAN+rVV10 single point (20 atoms, 225 k-points, spin-polarised): 4.2 min on 16 vCPUs (AMD EPYC).", "Together these used 3.8 vCPU-hours."]}}